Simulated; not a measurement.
{"formula": "Ag2ZnSiS4", "space_group": "Pmn2_1", "property": "point defect", "of": {"defect": "S vacancy", "site": ["S", "2a", 0, 0.3909, 0.8452]}, "method": {"name": "r²SCAN supercell at one k-point, searched from several starting structures in PBEsol, corrected for its size, and set against HSE06's band edges", "program": "VASP 6.6.1, with our DFT code for the band edges and the permittivity, and pydefect 0.10.1 for the correction", "known_error": "Seven anion vacancies' levels were 0.6 eV from measured ones on average; formation energies were 0.5 eV off for Schottky and Frenkel pairs, nearly all in halides, and a like calculation of neutral oxygen vacancies was 0.8 eV off."}, "notes": ["The remaining notes are on the crystal's structure and ground state.", "r²SCAN puts Cu's and Ag's filled d levels too high, so such a compound's gap is typically 0.6 to 1.1 eV too narrow, and can close."], "caution": "Some of these results are doubtful; see the notes after them.", "values": {"host_band_gap_eV": 2.54, "stable_charges": [2, 0, -1, -2], "transition_levels": [{"charges": "+2/0", "above_valence_band_eV": 0.41, "below_conduction_band_eV": 2.13}, {"charges": "0/-1", "above_valence_band_eV": 2.14, "below_conduction_band_eV": 0.4}, {"charges": "-1/-2", "above_valence_band_eV": 2.29, "below_conduction_band_eV": 0.25}], "formation_energy_with_fermi_level_at_valence_band_top_eV": {"+2": 0.86, "+1": 1.88, "0": 1.68, "-1": 3.82, "-2": 6.11}, "formation_energy_with_fermi_level_in_mid_gap_eV": 1.68, "growth_for_these_energies": {"favours_the_defect": "most", "chemical_potentials_from_elements_at_0_K_eV": {"S": -0.57}, "in_equilibrium_with": ["elemental Ag", "solid SiS₂ from the Materials Project", "solid ZnS from the Materials Project"]}, "opposite_growth": {"chemical_potentials_from_elements_at_0_K_eV": {"S": 0.0}, "in_equilibrium_with": ["elemental S"], "adds_to_formation_energy_eV": 0.56}, "unpaired_electrons": {"+2": 0, "0": 0, "-1": 1, "-2": 0}, "capture_of_a_carrier": {"charge_before": -1, "captures": "hole", "zero_phonon_line_eV": 2.14, "relaxation_energy_eV": 0.62, "mean_phonon_energy_meV": 19, "huang_rhys_factor": null, "classical_barrier_to_nonradiative_capture_eV": 0.93, "emission_peak_if_radiative_eV": 1.52, "emission_width_at_300_K_eV": 0.43}}, "structure": {"cell": {"a": 7.321, "b": 7.045, "c": 6.444}, "sites": [["Ag", "4b", 0.2395, 0.1662, 0], ["Zn", "2a", 0, 0.3614, 0.4809], ["Si", "2a", 0, 0.6637, 0.9849], ["S", "2a", 0, 0.3909, 0.8452], ["S", "2a", 0, 0.6522, 0.3152], ["S", "4b", 0.2387, 0.8196, 0.8904]], "relaxed_in": "r²SCAN", "starting_structure": "a calculated one from the Open Quantum Materials Database"}, "ground_state": {"method": "r²SCAN", "program": "our DFT code", "energy_above_hull_meV_per_atom": 14, "magnetic_order": "none"}, "notes_on_the_results": {"notes": ["Charges from +2 to −2 were calculated, in a supercell of 48 atoms whose images lie 9.5 Å apart. There, at one mean-value k-point, away from Γ, VASP relaxed 15 defect structures with PBEsol, and then, with r²SCAN, the best at each charge that the defect held. A relaxation stops, often at its first step in the second functional, once it is predicted to gain under 4 meV more in the first or 8 meV in the second, and that gain is counted. One that runs out of steps may have up to 50 meV left. The size correction (after Kumagai and Oba) uses a static permittivity of 7.9 to 8.8 by axis. Of three sites it is on the one that is lowest at a charge of +2, by 0.10 and 0.10 eV in PBEsol. Its other charges were started only there, and on another site its levels may differ.", "Aligned by the mean electrostatic potential, HSE06's valence-band top lies 0.50 eV below r²SCAN's, and its conduction-band bottom 0.20 eV above r²SCAN's, whose gap is 1.84 eV with the supercell's settings. Unless it is said below, a deep level stays put while those edges move, so its depth changes by that edge's shift.", "The level (+2/0) takes more than one electron at once (negative U), and there the charge +1 lies 0.61 eV higher.", "At a charge of +2, its nearest Si (at first 2.12 Å away) moves about 0.75 Å outwards, its nearest Zn (at first 2.36 Å away) moves about 0.75 Å outwards, and its 2 nearest Ag (at first 2.56 Å away) move about 0.65 Å outwards. At a charge of 0, one Ag atom nearby moves 1.1 Å towards the site, and then has 2 S at 2.51 to 2.73 Å, 1 Si at 2.58 Å and 1 Ag at 2.67 Å, while one other Ag atom moves 1.1 Å towards the site. At a charge of −1, with one unpaired electron and 61% of the atoms' spin on one Si, one Zn and two Ag, one Ag atom nearby moves 1.6 Å towards the site, and then has 1 Si at 2.46 Å, 1 S at 2.51 Å, 1 Zn at 2.63 Å and 1 Ag at 2.66 Å. At a charge of −2, one Ag atom nearby moves 1.5 Å towards the site, and then has 1 Si at 2.44 Å, 1 Zn at 2.53 Å, 1 S at 2.57 Å and 1 Ag at 2.70 Å.", "At a charge of −1 the defect can capture a hole from the valence-band top, which frees 2.14 eV. The atoms then move, by 15.3 amu^½ Å in mass-weighted distance, and give 0.62 eV to phonons, so the emission peaks at 1.52 eV. Of that relaxation, 0.09 eV is the correction for the cell's size, mostly for the ions' polarisation beyond it. The motion and its forces are only those within the cell. By the forces that set off that motion, the phonons' mean energy is 19 meV, and so the Huang–Rhys factor is 32. That makes the band 0.26 eV wide at half its height in the cold, and 0.43 eV at 300 K. The two states' parabolas cross 0.93 eV up, which is the classical barrier to capture without light. Any error in HSE06's gap passes into these energies. Stiff modes rule the phonons' mean energy, and far softer ones the atoms' motion, so that Huang–Rhys factor can't be trusted. In our tests in GaN, this method's emission peaks were 0.15 to 0.9 eV too low.", "That near the conduction-band bottom, and at so high a charge, (−1/−2) may not lie in the gap at all, given the error of the correction for the cell's size.", "The level (+2/0) lies inside r²SCAN's own valence band, and would leave the gap if it moved with that edge to HSE06's. The charge −1 is stable by only 0.08 eV, which is within this method's error, so it may not be stable at all. Only the nearest neighbours are listed, so longer bonds may be left out. HSE06 often makes so wide a gap too narrow, by a few tenths of an eV or, in the widest, by over 2 eV, so levels may lie further from one edge or both than is given, and one just inside the true gap may be missed. The edges' error also passes into the formation energies of charged states, and of those with a shallow or localised carrier.", "The remaining notes are on the crystal's structure and ground state.", "The crystal lies 14 meV per atom above another structure of this formula, one from the Materials Project in space group Pc."]}, "run_times": {"this_property": ["Our DFT code, r²SCAN single point (16 atoms, 36 k-points): 12 s on 4 vCPUs (AMD EPYC).", "Our DFT code, HSE06 single point (16 atoms, 36 k-points): 84 s on 16 vCPUs (AMD EPYC).", "Our DFT code, r²SCAN single point with band energies (16 atoms, 54 k-points, bands at 4 k-points): 16 s on 4 vCPUs (AMD EPYC).", "Our DFT code, r²SCAN DFPT Γ-point phonons, permittivity and Born charges with their ground state (16 atoms, 48 k-points, 150-point k-mesh for the density and further k-points of its own for the field's response): 2.2 min on 16 vCPUs (AMD EPYC).", "pydefect, finite-size charge corrections, 17 runs: 2 to 3 s each on 4 vCPUs (AMD EPYC), summing to 35 s.", "Its runs, timed or not, include those on the perfect crystal, and any on an element, but not those behind its hull of competing phases."]}}